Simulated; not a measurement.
{"formula": "ScF3", "space_group": "Pm-3m", "property": "vacancy", "of": {"defect": "F vacancy", "charge": 0}, "method": {"name": "r²SCAN supercell, relaxed in a fixed cell", "program": "dft", "known_error": "In 25 pure metals the vacancy's energy was 0.3 eV from the measured one on average and up to 1.1 eV off, and five vacancies other than O's in compounds with a gap were 0.2 to 1.1 eV too low; no alloy or metallic compound was checked, and of magnetic compounds only two oxides, whose O vacancies were 0.3 and 0.9 eV too high."}, "notes": ["It is in a supercell of 64 atoms that repeats every 11.4 Å.", "In the compound the chemical potential of F is at most its element's, and wherever it is lower, the vacancy costs less by as much.", "Only the neutral defect was calculated, though in a crystal with a gap a charged one may cost less.", "The remaining notes are on the crystal's structure and ground state.", "The gap of a halide in r²SCAN is typically 25 to 35% too narrow, by our tests."], "caution": "Some of these results are doubtful; see the notes after them.", "structure": {"cell": {"a": 4.03}, "sites": [["Sc", "1a", 0, 0, 0], ["F", "3d", 0.5, 0, 0]], "relaxed_in": "r²SCAN", "starting_structure": "a measured one from the Crystallography Open Database"}, "values": {"formation_energy_with_its_atom_put_in_its_element_eV": 6.83, "the_same_with_no_atom_moved_eV": 6.87, "element_as": "F₂ molecules", "change_of_net_moment_muB": 1.0}, "ground_state": {"method": "r²SCAN", "program": "dft", "energy_above_hull_meV_per_atom": 0, "magnetic_order": "none"}, "notes_on_the_results": {"notes": ["Relaxing moves the nearest atoms: 2 Sc by 0.06 Å inwards.", "The crystal's gap in r²SCAN is 6.98 eV, and the vacancy leaves 1.0 electrons in it, about 5.7 eV above the valence band.", "A learned potential (PET-OMat) gave DFT its first guess. It finds the crystal itself ready to distort, which may be its own error, so it didn't look for other minima, and one may be lower."]}, "run_times": {"this_property": ["The learned potential PET-OMat, relaxations of a supercell with a vacancy (63 atoms, 1 defect position): 40 s on 16 vCPUs (Intel Xeon).", "r²SCAN relaxation in a fixed cell, 3 runs (2×2×2 k-mesh): from 15 s (64 atoms, 5 steps) to 18 s (63 atoms, spin-polarised, 4 steps) on 16 vCPUs, summing to 51 s.", "r²SCAN single point, 4 runs (63 atoms, spin-polarised): from 11 s (2×2×2 k-mesh) to 21 s (16 k-points) on 16 vCPUs (AMD EPYC), summing to 60 s.", "r²SCAN single point, 2 runs (4 atoms): 5 s (128 k-points) and 5 s (256 k-points) on 4 vCPUs (AMD EPYC).", "Together these used 41 vCPU-minutes.", "Its runs, timed or not, include those on the perfect crystal, but not any shared ones behind its element's energy."]}}